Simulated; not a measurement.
{"step": "Pt(CH2CHCH2)2* → Pt(CH2CHCH2)(CH2CHCH)* + H*", "covered_by": "N(CH3)2*, 6 in the cell, or 3.8 a nm²", "face": "PtSi(011)", "about": "Part of a network of reactions for the thermal atomic layer deposition of PtSi on itself. The slab was cut from the crystal at rev-vdW-DF2's lattice (a = 5.657, b = 3.626, c = 5.967 Å), and is 8.2 Å thick, with its lowest 50% of atoms held and Si outermost. In rev-vdW-DF2 it had the lowest surface energy of 37 endings of 9 low-index faces that aren't polar, each in its smallest cell, at chemical potentials midway between those of the film's equilibria with its two neighbouring solids. In rev-vdW-DF2's tests of this slab with Cl, CO and an adatom, a finer k-mesh than the energies' moved an energy of adsorption by up to 0.02 eV (1.4%), and more held layers by 0.11 eV (9.7%), where the percentages are of those energies' mean size.", "method": "Plane-wave PAW DFT in our DFT code. rev-vdW-DF2 made the structures and vibrations, from starts that learned potentials proposed, and r²SCAN+rVV10, optB88-vdW and RPBE are single points on those structures. optB88-vdW is close kin to rev-vdW-DF2, so their agreement shows little. RPBE has no dispersion, so it binds large fragments too weakly, to the slab and to each other. A star marks what is adsorbed. Energies are electronic, with no zero-point energy unless they say so. PET-MAD ran with D3 dispersion. The slab is Pt48Si48, with its lowest 48 atoms held, in a cell of 1.58 nm² by 25 Å, with a dipole correction. Its k-mesh is 2×2 shifted for structures and 2×2 shifted for energies, which are extrapolated from a Gaussian smearing of 0.2 eV. Each energy had a search for lower electronic states. rev-vdW-DF2's also tested for a magnet, and the other methods have spin only where it found one. In a bond or a structure the slab's atoms are marked (s) and the layer's (l), and z is from the slab's highest atom under the layer alone. Atoms count as bonded within 1.22 times the sum of their covalent radii plus 0.1 Å, and hollows of different stacking aren't told apart. Wavenumbers are with the slab held still, so by the reduced mass the stretch of a bond to one of its atoms is too low, by up to about half where that atom is much the lighter. The layer is held still too, so the stretch of a heavy atom's bond to one of its light atoms can be several times too low. The layer's copies are spectators, and whatever the equation names is added to them. Every structure has that same count, which stay whole on the slab but are arranged anew, and its energy is taken against the layer alone, as its own search arranged it, which needn't be the lowest way. What is added can squeeze the spectators into the rest of a small cell, which can cost more than on a wide face at this coverage. Only a metal atom that is added, bare or in a complex, may bond to spectators, and not if one of its ligands is their like. Any other bond to one counts as another species, and so as another step. Whether such a layer would form, or last at a process's temperature, isn't tested here. Each reactant and product is at its lowest found, in a cell of its own with the whole layer. But Pt(CH2CHCH2)2* was sought by landing the free molecule, so a lower form may lie behind a barrier. A path may pass through such a form, and the values still count from the given one.", "the_layer_alone_in_rev-vdW-DF2": {"copies_by_their_bonds": {"N to 1 Si": 6}}, "search": "The learned potential PET-MAD began 18 scans and 40 guesses with the bonds half made, tried tops in 112 further arrangements of the spectators, and refined the lowest. DFT tried 3 of its lowest paths, and a lower one may exist. Moves between sites, of the spectators too, are taken to be faster than the step.", "known_errors": ["Against 15 barriers of small molecules on Ru, Rh, Ir and NiAl, derived from measurements (three are those of functionals that match molecular beams, one of them RPBE), the mean absolute error was 0.41 eV (46% of the mean size) in rev-vdW-DF2, 0.50 (55%) in r²SCAN+rVV10, 0.35 (39%) in optB88-vdW and 0.16 (18%) in RPBE. On average rev-vdW-DF2 put the 7 from the gas 0.56 eV (77%) too low, the 5 splittings on the surface 0.29 eV (31%) too low and the 3 recombinations 0.28 eV (22%) too high. In rev-vdW-DF2, 29 differences between them of over 0.2 eV (0.87 on average) were 58% off, and 86% had the right sign. So rev-vdW-DF2 missed our pass mark (0.2 eV and 25%, with differences under 50% off and 85% right in sign). RPBE met it. Trends between faces are barely tested. No measured case had a halogen, a precursor or a large ligand, or was on Mo or a silicide.", "In all 26 whole reactions that were checked against tabulated enthalpies (of metal halides, carbonyls and RuO₄), all four methods put the way from the gaseous precursor to the film too far uphill, by a mean 1.6 to 1.9 eV a molecule (47% to 57% of the mean size). Their spread doesn't show this error, and how it's shared among the steps is unknown.", "That check is of clean faces. Among spectators only two values were checked, water's binding among O on Ru and CO's barrier to burning among O on Rh (with 0.44 of a layer, against the measured 0.5), and the mean absolute error was 0.18 eV (20% of the mean size) in rev-vdW-DF2, 0.33 (37%) in r²SCAN+rVV10, 0.18 (21%) in optB88-vdW and 0.27 (30%) in RPBE. These are too few for a pass.", "A lower arrangement may exist. A fragment that is no step's reactant has seldom had such a start.", "Of 161 random states and tops on covered faces, a search twice as long from another seed found one lower by over 0.1 eV for 29 (18%), by 1.12 eV at most, and only a higher one for 25. It found one for 1 of the 2 that had none.", "In 14 random cases with no spin in the narrower cells, VASP's r²SCAN+rVV10 gave the saddles' heights over their two ends within 0.008 eV of this program's on average (1.0% of their mean size), and 0.04 eV at worst."], "outcome": "The top is a saddle that was converged on DFT's forces, with a negative curvature along its mode. DFT relaxations from its two sides gave the structures before and after it. Those could stop at 0.05 eV/Å, so either may be a shelf and no true minimum.", "top_above_the_reactants_eV": {"covered": {"r²SCAN+rVV10": 1.54, "optB88-vdW": 1.55, "RPBE": 1.57}, "clean": {"rev-vdW-DF2": 0.97, "r²SCAN+rVV10": 1.0, "optB88-vdW": 1.03, "RPBE": 0.95}}, "top_above_the_free_molecule_eV": {"covered": {"r²SCAN+rVV10": -0.85, "optB88-vdW": -0.46, "RPBE": 2.78, "signs": "differ, but only by RPBE's"}, "clean": {"rev-vdW-DF2": -2.91, "r²SCAN+rVV10": -3.45, "optB88-vdW": -2.9, "RPBE": -1.46}}, "rise_of_the_top_from_the_clean_face_eV": {"rev-vdW-DF2": 2.53, "r²SCAN+rVV10": 2.6, "optB88-vdW": 2.45, "RPBE": 4.25, "range": "1.80 eV, 61% of their mean size (0.15 eV without RPBE)", "signs": "agree"}, "entrance": "PET-MAD pressed the molecule through the layer onto the slab and lifted it off in several ways, and DFT relaxed only the highest point of the lowest one or two, with the height of its centre held and springs that keep its bonds from stretching far, which can raise it. A point whose layer then moved by over 0.8 Å is passed over, so the easiest way in may be lower. It lay 5.5 Å from the slab, and at -0.13 eV against the free molecule in rev-vdW-DF2. So no clear barrier over the gas was seen, but the potential may hide one further in.", "rates": {"about": "By transition-state theory, at kT/h over the highest in free energy of the top and the two sides, with no tunnelling, diffusion or count of equivalent paths. Where two fragments meet, a constant is per site, and is to be multiplied by both coverages. The adsorbate's atoms vibrate harmonically on a rigid slab, with imaginary modes and those under 50 cm⁻¹ raised to that, which understates the entropy of what is loosely bound. They leave out the layer's own vibrations and the entropy of its arrangements. The products apart have no energy here, so no rise to them is counted.", "°C": [200, 300, 400], "forward": {"rev-vdW-DF2_zero_point_change_to_the_top_eV": -0.19, "rev-vdW-DF2_prefactor_over_the_top_at_300_°C_per_s": "5.2e+12", "log10_rate_constant_per_s": {"rev-vdW-DF2": [-0.7, 1.7, 3.3], "r²SCAN+rVV10": [-1.7, 0.9, 2.7], "optB88-vdW": [-1.8, 0.7, 2.6], "RPBE": [-2.0, 0.6, 2.4], "range": [1.3, 1.1, 0.9], "range_without_RPBE": [1.1, 1.0, 0.7]}}, "from_the_gas": {"about": "Of an ideal gas that is trapped at every collision, and then either leaves or takes this step, on 15 sites a nm². It assumes a free way to where the path begins, which may be a ready hole in the layer, so the real chance may be orders of magnitude lower.", "collisions_per_site_and_s_at_10_Pa": [4800.0, 4400.0, 4100.0], "log10_chance_per_collision_if_the_way_in_is_free": {"rev-vdW-DF2": [-0.9, -1.7, -2.2], "r²SCAN+rVV10": [0.0, 0.0, 0.0], "optB88-vdW": [-0.3, -1.0, -1.6], "RPBE": [-34.5, -29.5, -25.9], "range": [34.5, 29.5, 25.9], "range_without_RPBE": [0.9, 1.7, 2.2]}}}, "in_rev-vdW-DF2": {"apart": {"Pt(CH2CHCH2)2*": "Pt to 2 Pt and 1 Si; C to 1 Si (×2)"}, "along_the_path": {"before": {"eV_against_the_top_on_the_structures_mesh": -1.44, "parting_C10–H12_Å": 1.09, "bonded": "Pt to 2 Pt and 1 Si; C to 1 Si (×2)"}, "top": {"eV_against_the_top_on_the_structures_mesh": 0.0, "parting_C10–H12_Å": 1.66, "bonded": "Pt to 2 Pt and 1 Si; C to 1 Si (×2); H to 1 Pt"}, "after": {"eV_against_the_top_on_the_structures_mesh": -0.09, "parting_C10–H12_Å": 2.21, "bonded": "Pt to 2 Pt and 1 Si; C to 1 Si (×2); H to 1 Pt"}}, "at_the_top": {"bonds_to_the_slab_Å": {"Pt1–Si(s)": [2.45], "Pt1–Pt(s)": [2.69, 2.74], "C7–Si(s)": [1.93], "H12–Pt(s)": [1.72], "C15–Si(s)": [1.93]}, "own_bonds_Å": {"Pt1–C2": 2.19, "Pt1–C5": 2.22, "C2–C5": 1.41, "C5–C7": 1.5, "Pt1–C10": 2.09, "C10–C13": 1.36, "C13–C15": 1.48}, "bader_charge_e": -1.42, "bader_charges_e": {"Pt1": -0.12, "C2": -0.08, "C5": -0.06, "C7": -0.6, "C10": -0.2, "C13": -0.03, "C15": -0.61}, "work_function_eV": {"the_layer_alone": 3.67, "with_it": 3.56}, "wavenumbers_cm-1": "450i 76 91 94 122 161 183 202 258 277 327 369 387 416 456 505 549 572 664 693 730 752 793 852 883 917 942 979 1014 1028 1043 1073 1113 1166 1179 1238 1265 1375 1392 1396 1480 1508 2945 2962 2996 3019 3019 3031 3075 3084 3108", "to_the_nearest_spectators_Å": ["H14–H(l) 1.81", "H8–H(l) 1.89", "H16–H(l) 1.92"], "structure_Å": "Pt1 0.00 0.00 1.17; C2 -0.57 -0.88 3.10; H3 -1.38 -0.32 3.58; H4 0.35 -0.96 3.68; C5 -0.88 -1.82 2.10; H6 -0.09 -2.52 1.81; C7 -2.24 -2.32 1.75; H8 -2.24 -3.40 1.92; H9 -3.01 -1.89 2.41; C10 1.82 0.51 2.08; H11 1.91 1.49 2.53; H12 2.60 0.65 0.62; C13 2.73 -0.43 2.46; H14 3.51 -0.15 3.18; C15 2.86 -1.77 1.85; H16 1.94 -2.36 1.97; H17 3.69 -2.35 2.28; Pt(s) -0.99 -0.91 -1.22; Pt(s) 0.61 1.58 -0.92; Si(s) -1.78 1.33 0.14; Si(s) -2.83 -2.11 -0.08; Pt(s) 3.28 0.56 -0.96; Si(s) 3.12 -1.78 -0.06; H(l) 4.68 1.22 3.37; H(l) -3.71 -4.51 2.33; H(l) 1.27 -3.73 3.14"}}, "notes": ["Pt(CH2CHCH2)2* is bound differently on the clean face (Pt to 2 Pt and 1 Si; C to 1 Si (×2)), so the two faces' values are of unlike states.", "In RPBE the reactant lies above the free molecule at this structure, so barriers and rates from that state mean little there."], "run_times": ["a search for a fragment's layers with the learned potential PET-MAD (204 atoms): 10,237 s on 16 vCPUs (AMD EPYC).", "anneals by molecular dynamics, and relaxations with a learned potential, and not DFT (150 atoms): 107 s on one shared H100.", "relaxations with a learned potential, and not DFT (150 atoms): 2 s on one shared H100.", "rev-vdW-DF2 relaxation of a slab in our DFT code, 4 runs (150 atoms): 152 to 258 s each on 16 vCPUs (AMD EPYC).", "rev-vdW-DF2 single point on a slab in our DFT code, with a search for lower electronic states, 3 runs (150 to 167 atoms): 56 to 815 s each on 16 vCPUs (AMD EPYC, Intel Xeon).", "a search for a fragment's poses with the learned potential PET-MAD (113 atoms): 1,345 s on 16 vCPUs (AMD EPYC).", "a search for a step's saddles with the learned potential PET-MAD, 2 runs (113 to 167 atoms): 1,086 to 3,259 s each on 16 vCPUs (Intel Xeon).", "a search for a fragment's poses among spectators with the learned potential PET-MAD (167 atoms): 2,453 s on 16 vCPUs (AMD EPYC).", "rev-vdW-DF2 search for a saddle and its ends in our DFT code, with the learned potential PET-MAD choosing the steps (167 atoms): 4,230 s on 16 vCPUs (Intel Xeon).", "r²SCAN+rVV10 single point on a slab in our DFT code, with a search for lower electronic states, 2 runs (150 to 167 atoms): 190 to 480 s each on 16 vCPUs (AMD EPYC, Intel Xeon).", "optB88-vdW single point on a slab in our DFT code, with a search for lower electronic states, 2 runs (150 to 167 atoms): 34 to 62 s each on 16 vCPUs (AMD EPYC).", "RPBE single point on a slab in our DFT code, with a search for lower electronic states, 2 runs (150 to 167 atoms): 38 to 51 s each on 16 vCPUs (AMD EPYC).", "rev-vdW-DF2 force constants of an adsorbate by finite differences in our DFT code, 3 runs (167 atoms): 674 to 1,303 s each on 16 vCPUs (AMD EPYC, Intel Xeon)."]}